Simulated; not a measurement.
{"formula": "Ba2Y2O5", "space_group": "C2/m", "property": "point defect", "of": {"defect": "Zr on Y's site"}, "method": {"name": "r²SCAN supercell at one k-point, searched from several starting structures in PBEsol, corrected for its size, and set against HSE06's band edges", "program": "VASP 6.6.1, with our DFT code for the band edges and the permittivity, and pydefect 0.10.1 for the correction", "known_error": "Twenty donors' levels were 0.15 eV from measured ones on average, but the seven deeper than 0.1 eV were 0.4 off and the worst 1.4; formation energies were 0.5 eV off for Schottky and Frenkel pairs, nearly all in halides, and a like calculation of neutral oxygen vacancies was 0.8 eV off."}, "notes": ["Charges from +1 to −1 were calculated, in a supercell of 72 atoms whose images lie 11.1 Å apart. There, at one mean-value k-point, away from Γ, VASP relaxed ten defect structures with PBEsol, and then, with r²SCAN, the best at each charge that the defect held. A relaxation stops, often at its first step in the second functional, once it is predicted to gain under 4 meV more in the first or 8 meV in the second, and that gain is counted. One that runs out of steps may have up to 50 meV left. The size correction (after Kumagai and Oba) uses a static permittivity of 13.9 to 19.9 by axis.", "The remaining notes are on the crystal's structure and ground state.", "The gap in r²SCAN is typically 20 to 30% too narrow, by our tests."], "caution": "Some of these results are doubtful; see the notes after them.", "structure": {"cell": {"a": 12.346, "b": 4.299, "c": 7.082, "beta": 123.71}, "sites": [["Ba", "4i", 0.3702, 0, 0.0214], ["Y", "4i", 0.1125, 0, 0.4132], ["O", "2a", 0, 0, 0], ["O", "4i", 0.1133, 0, 0.7265], ["O", "4i", 0.3442, 0, 0.6188]], "relaxed_in": "r²SCAN", "starting_structure": "a calculated one from the Alexandria database"}, "values": {"host_band_gap_eV": 4.35, "stable_charges": [1, 0], "transition_levels": [{"charges": "+1/0", "above_valence_band_eV": 4.32, "below_conduction_band_eV": 0.03, "kind": "shallow donor"}], "formation_energy_with_fermi_level_at_valence_band_top_eV": {"+1": -2.65, "0": 1.67}, "formation_energy_with_fermi_level_in_mid_gap_eV": -0.47, "growth_for_these_energies": {"favours_the_defect": "most", "chemical_potentials_from_elements_at_0_K_eV": {"Zr": -1.7, "Y": -1.6}, "in_equilibrium_with": ["the phases into which the crystal would decompose, in its place", "solid BaO from the Materials Project", "solid BaY₂O₄ from the Materials Project", "solid Ba₂O from our own calculations", "solid Ba₂ZrO₄ from the Materials Project"]}}, "ground_state": {"method": "r²SCAN", "program": "our DFT code", "energy_above_hull_meV_per_atom": 56, "magnetic_order": "none"}, "notes_on_the_results": {"notes": ["Aligned by the mean electrostatic potential, HSE06's valence-band top lies 0.74 eV below r²SCAN's, and its conduction-band bottom 0.34 eV above r²SCAN's, whose gap is 3.28 eV with the supercell's settings. Unless it is said below, a deep level stays put while those edges move, so its depth changes by that edge's shift.", "The level (+1/0) is shallow: no deeper state of its electron was found by a search that began in PBEsol, and a hydrogen-like model with a calculated band mass of 0.69 free-electron masses binds it by roughly 0.035 eV.", "At a charge of +1, it has 6 O at 2.08 to 2.25 Å, where Y had 6 O at 2.21 to 2.45 Å.", "These energies put the crystal 56 meV per atom above its competing phases of other formulas, so it is taken as level with them, which narrows the chemical potentials' range or fixes them.", "Where Zr has a partly filled d or f shell, its levels are less sure, since r²SCAN misplaces such a shell. At a charge of −1 the extra electrons spread widely from each of the search's usual starting structures that settled in PBEsol, whose conduction band lies too low. So four distorted starting structures were relaxed again at a k-point where that band lies 0.55 eV higher. None gave a settled structure with those electrons localised in the gap. A DX centre isn't ruled out.", "O₂ is taken as no richer than at 1000 K and 1 bar, and all else is at 0 K. With the Fermi level less than 2.65 eV above the valence-band top its energy is below zero, so it would form until it had pushed the Fermi level back. No growth is in equilibrium with so unstable a crystal. Its own atoms' chemical potentials are on average 0.06 eV higher than those that are used, and one element's may be many times that, which would shift the formation energies, but not the levels.", "Only the nearest neighbours are listed, so longer bonds may be left out. HSE06 often makes so wide a gap too narrow, by a few tenths of an eV or, in the widest, by over 2 eV, so levels may lie further from one edge or both than is given, and one just inside the true gap may be missed. The edges' error also passes into the formation energies of charged states, and of those with a shallow or localised carrier.", "The remaining notes are on the crystal's structure and ground state.", "Another structure of this formula, one built by analogy in space group Pbam, lies 5 meV per atom below the crystal."]}, "run_times": {"this_property": ["Our DFT code, r²SCAN single point (9 atoms, 72 k-points): 7 s on 4 vCPUs (Intel Xeon Platinum 8488C).", "Our DFT code, HSE06 single point with band energies (9 atoms, 36 k-points, bands at 3 k-points): 29 s on 16 vCPUs (AMD EPYC).", "Our DFT code, r²SCAN single point with band energies (9 atoms, 135 k-points, bands at 4 k-points): 6 s on 4 vCPUs (AMD EPYC 9R45).", "Our DFT code, r²SCAN DFPT Γ-point phonons, permittivity and Born charges with their ground state (9 atoms, 72 k-points, further k-points of its own for the field's response): 19 s on 16 vCPUs (AMD EPYC).", "pydefect, finite-size charge corrections, 12 runs: 2 s each on 4 vCPUs (Intel Xeon), summing to 24 s.", "Its runs, timed or not, include those on the perfect crystal, and any on an element, but not those behind its hull of competing phases."]}}